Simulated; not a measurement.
{"formula": "Hf10VSnSb4", "space_group": "I422", "property": "Mössbauer parameters", "of": {"nucleus": "121Sb"}, "method": {"name": "r²SCAN", "program": "dft", "known_error": "In our tests its isomer shifts missed 16 measured ones by 0.5 mm/s on average, and its quadrupole couplings missed 83 measured ones of various elements, three of them Sb's, by 10% in the median."}, "notes": ["The parameters are for atoms at rest. Velocities are for the γ ray of 37.13 keV. The coupling is eQVzz, for the ground level's tabulated quadrupole moment Q of −543 mb (Stone, IAEA, INDC(NDS)-0833, 2021).", "The hyperfine field rests on the calculated magnetic order, leaves out its orbital and dipolar parts, and isn't given as a value. At Sb in Pd₂MnSb it was 15% too large (Phys. Rev. C 13, OSTI 7362589).", "The isomer shift is against InSb, from the density at the nucleus by a straight line that is fitted to the measured shifts of 16 sites. In our tests that line put InSb itself at +0.47 mm/s, and not at zero. How well it ranks similar crystals hasn't been tested.", "Spin–orbit coupling is left out, which can move the gradients at and beside Hf, Sn and Sb. In our tests it moved some heavy elements' by next to nothing, and Bi's in Bi₂Se₃ by over half.", "The gradients are those of the magnetic state, whose order, uneven filling of the orbitals or slight distortion can give a site a gradient or an asymmetry that the structure's symmetry forbids.", "The remaining notes are on the crystal's structure and ground state.", "r²SCAN can give a metal moments that are too large, or that the real one lacks, and can choose the wrong order."], "structure": {"cell": {"a": 11.02, "c": 5.594}, "sites": [["Hf", "4c", 0, 0.5, 0], ["Hf", "16k", 0.0762, 0.2177, 0.2359], ["V", "2a", 0, 0, 0], ["Sn", "2b", 0, 0, 0.5], ["Sb", "8j", 0.1636, 0.6636, 0.25]], "relaxed_in": "r²SCAN", "starting_structure": "a calculated one, made by putting other elements into a structure from the Materials Project or the Crystallography Open Database and relaxing it with the learned potential PET-OMat"}, "values": {"sites": {"Sb": {"isomer_shift_mm_per_s": 2.38, "quadrupole_coupling_mm_per_s": -6.13, "Vzz_1e21_V_per_m2": 14.0, "asymmetry": 0.67, "contact_hyperfine_field_T": null}}}, "ground_state": {"method": "r²SCAN", "program": "dft", "energy_above_hull_meV_per_atom": 3, "magnetic_order": "antiferromagnetic"}, "notes_on_the_results": {"notes": ["At Sb the calculation gives a contact hyperfine field of size 0.1 to 1.2 T.", "By Löwdin's projections, Sb's valence shell holds 1.42 s and 3.66 p electrons, of which the p orbital along the axis of Vzz holds 1.18 electrons, and the two across it 1.24 each on average. These counts move charge from anions to cations, so they compare only between sites with like neighbours, and to about 0.03 electron. In our tests an imbalance of under 0.2 electron followed the gradient poorly. In a few test crystals an s electron was worth about −19 mm/s of shift, and a p electron +1."]}, "run_times": {"this_property": ["r²SCAN single point with electric field gradients, 2 runs (32 atoms, spin-polarised): 8.9 min (98 k-points) and 19 min (192 k-points) on 16 vCPUs (Intel Xeon).", "r²SCAN single point (32 atoms, 144 k-points, spin-polarised): 22 min on 16 vCPUs (Intel Xeon).", "Together these used 13 vCPU-hours."]}}